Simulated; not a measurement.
{"formula": "MnNiAl2", "space_group": "P4/mmm", "property": "magnetic ground state among collinear orders", "method": {"name": "r²SCAN", "program": "dft", "known_error": "On metals of V to Ni other than oxides and halides in our tests, it told rightly whether a magnet has a net moment or is an antiferromagnet in 82 of 96, made strong magnets' net moments 14% too large on average, and gave moments to 13 of 22 that have no magnetic order. Its competing phases and elements may have used any of our builds. Put on one zero, their energies agreed within 0.13 meV per atom in nine of ten, but about one magnetic run in fifty ended in another state."}, "notes": ["The moments are spins alone, and a site's is that within a sphere whose radius is about 0.4 of its atom's shortest bond.", "The polarisation is averaged over about 0.1 eV.", "Moments that are too large can reverse the polarisation's sign, as they do in iron.", "In our tests r²SCAN made most magnetic metals' net moments too large, a few by over half. A weak moment can be several times too large, and even a large one may not be real."], "caution": "Some of these results are doubtful; see the notes after them.", "values": {"magnetic_order": "ferromagnetic", "kind_of_order_is_decided_in_this_method": true, "net_moment_μB_per_formula_unit": 2.84, "magnetisation_T": 0.65, "site_moments_μB": {"Mn": 3.0, "Al": -0.06}, "spin_polarisation_at_fermi_level_percent": 7, "list_of_orders": [{"order": "parallel spins", "energy_meV_per_magnetic_atom": 0}, {"order": "spins opposed in none of the Mn–Mn pairs at 2.80 Å, none at 3.96 Å and all at 6.49 Å", "energy_meV_per_magnetic_atom": 11.7}, {"order": "spins opposed in 1/4 of the Mn–Mn pairs at 2.80 Å, half at 3.96 Å and none at 6.49 Å", "energy_meV_per_magnetic_atom": 69}, {"order": "spins opposed in half of the Mn–Mn pairs at 2.80 Å, half at 3.96 Å and none at 6.49 Å", "energy_meV_per_magnetic_atom": 76}, {"order": "spins opposed in all of the Mn–Mn pairs at 2.80 Å, none at 3.96 Å and none at 6.49 Å", "energy_meV_per_magnetic_atom": 138}]}, "measured": ["Measured on Ni0.5Mn0.5Al (alloy, Pm-3m): saturation moment per atom 0.385 μB (4 K, vibrating sample magnetometry)."], "structure": {"cell": {"a": 2.796, "c": 6.497}, "sites": [["Mn", "1a", 0, 0, 0], ["Ni", "1b", 0, 0, 0.5], ["Al", "2h", 0.5, 0.5, 0.2702]], "relaxed_in": "r²SCAN", "starting_structure": "a calculated one from the Materials Project"}, "ground_state": {"method": "r²SCAN", "program": "dft", "energy_above_hull_meV_per_atom": 9}, "notes_on_the_results": {"notes": ["By their coarse meshes of k-points, the list's energies can be several meV off.", "This is the lowest state found from eight collinear starts. The list's distances and energies, per Mn, are from rougher runs with fewer k-points, on the structure relaxed from parallel spins. With the two compared states relaxed and with the full k-points, the best other state lies 11.8 meV per Mn higher. The list leaves out further states, from +200 up."]}}